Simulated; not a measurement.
{"film": "amorphous In–Zn oxide (In:Zn = 1:1)", "defect": "one added H", "method": "Plane-wave PAW DFT in VASP 6.6.1, with the potentials In_d, Ga_d_GW, Zn, O and H, at 450 eV, in a periodic amorphous cell of about 72 metal atoms, made self-consistent at the one k-point (¼, ¼, ¼). Each run begins with a rough one in PBEsol, which in a charged cell gives a BRMIX warning, as it starts from neutral atoms. Every run is a single point at a structure that r²SCAN relaxed in our DFT code, in a cell that a learned potential had quenched. A defect's structure is a minimum from a search about one site. It needn't be the lowest there, nor its charge the stable one. The cell has one defect for about 100 O, and a uniform background cancels any charge. Its O are matched to the perfect film's by the least movement, which also names any vacant site, and a distance from the defect is from the nearest of that site and its H. r²SCAN and LAK are meta-GGAs, and HSE06 is a screened hybrid. A shift is a core electron's binding energy, as XPS sees it, less its element's mean in the perfect cell. An initial-state shift has no hole, and is that of the depth of r²SCAN's 1s level, for the metals too. A shift with the hole comes from the cost in total energy of taking an electron from one atom's O 1s, In 3d, Ga 2p or Zn 2p shell and out of the cell, while the valence electrons relax, without spin, and the atoms and the other core electrons are held. That cost less the 1s level's depth is set against its mean over eight O, or two atoms of that metal, drawn at random from the perfect cell, and the difference is added to the initial-state shift. A defect's cell is aligned with the perfect one on the levels of the half of the atoms that lie furthest from the defect. The atoms described are any hydroxyl's O, the nearest metal to any H on metal and, where electrons are trapped, the nearby metal or pair of metals whose spheres gain most s electrons in r²SCAN. Beside an H, those must also match the metals that hold the electrons in our DFT code. If that leaves no O or no metal, the most changed one is added, which is that within 4 Å whose 1s level the defect moves most, up or down. In, Ga and Zn count as bonded to O within 2.65, 2.35 and 2.5 Å, and to H within 2.45, 2.2 and 2.25, and H to O within 1.3.", "film's_making": "The film is modelled by 7 cubic, periodic and stoichiometric cells of 162 atoms, with no surface and no hydrogen of their own. A learned potential cooled each from a melt, at 10 K/ps from 1,900 to 700 K, at no pressure. 5 more of this film's cells were dropped for beginning to crystallise. r²SCAN relaxed the cells to zero pressure, though a cube keeps a shear stress of about 1 GPa, and aged them: it put a vacancy (neutral, and +2) or a proton at each O, or a hydride beside each metal atom, relaxed, undid that and relaxed again, and kept any form that was over 0.04 eV lower with no O–O or metal–metal bond. A wider search can still find lower ones. A sputtered or ALD film isn't made so, and its structure may differ.", "known_errors": "An initial-state shift can have the wrong sign beside a defect: in our first 450 or so defects, r²SCAN's hole added 0.4 to 1.0 eV at a hydroxyl, and took 0.3 to 1.0 eV from a metal with trapped electrons, 0.2 ± 0.1 from a hydride's metal and 0.1 ± 0.2 from an O beside a vacancy. Beside a charged defect that was alone, with no free carriers, the shifts would be roughly 0.2 eV higher for each positive charge and lower for each negative one, which can be 100% of them, and that isn't added. The few drawn atoms leave the zero of the shifts with a hole unsure by about 0.04 eV, or 8% of a shift of 0.5 eV. In five defects' cells, a cutoff of 600 eV or four k-points moved r²SCAN's shifts by at most 0.01 eV, or 2% of their mean size. Between gases, such shifts were within about 5% of those of PySCF with all electrons, though each metal had only two or three gases. No larger cell was tried, and no second code has repeated a film.", "lab_check": "Against hydroxyls' measured O 1s shifts in eight crystalline hydroxides and oxyhydroxides, r²SCAN's were 14% (0.16 eV) off on average, mostly too small, which passes our bar of 25%. LAK's and HSE06's were 12% off. In amorphous InGaZnO₄, ZnGa₂O₄ and ZnAl₂O₄, seven separations of O 1s from a metal's line, less the same in that metal's own oxide, were 92% (0.23 eV) off in r²SCAN, which misses that bar, though the sources themselves scatter by 0.1 to 0.3 eV. The shifts of metal–metal bonds in GaSe and InSe had the right sign and were 33% too small, but are too few for a test. No shift at a vacancy or a hydride was checked.", "series": "XPS shifts: added H atoms in amorphous In–Zn oxide (In:Zn = 1:1)", "cell": {"name": "cell 5, site 148", "atoms_with_no_defect": "In36 Zn36 O90", "side_Å": 12.79, "film's_density_g/cm³": 6.32}, "charge": "−1", "hydrogen_is": "H on metal", "atoms_within_4_Å_of_the_defect_or_described_below,_by_their_numbers_in_this_cell,_xyz_in_Å": "H 162: 0.00 0.00 0.00; In 29: 0.84 -0.59 -1.57; Zn 71: -1.59 -1.20 0.10; In 22: -0.87 1.97 -0.15; O 145: 2.26 0.86 -0.79; O 99: -2.48 0.58 0.09; O 86: -1.14 -0.81 -2.25; O 128: -0.23 -2.69 0.27; O 148: -0.16 2.04 1.81; O 157: -1.61 -0.98 2.18; O 151: 1.71 -0.48 2.36; In 13: -0.14 0.22 3.00; O 140: -0.44 2.01 -2.22; In 30: 3.21 0.42 1.00; In 11: 1.50 -2.62 1.69; In 2: 1.66 2.31 -2.12; O 134: 1.70 -2.39 -2.12; Zn 64: -3.03 0.45 1.99; O 126: 0.99 3.59 -0.31; O 89: 1.75 0.39 -3.34; O 131: 3.35 -1.68 0.61", "about_this_form": ["This form came from a search for H on metal, which usually isn't the lowest at this charge: in r²SCAN a hydroxyl beside a metal–metal bond is often lower.", "The film doesn't go back once this defect is undone, so its changes include a lasting rearrangement."], "atoms": [{"line": "O 1s of atom 145", "is": "the most changed O within 4 Å", "neighbours_(and_how_many_O_each_metal_has)": "In at 2.06 Å (5 O), In at 2.08 Å (5 O), In at 2.17 Å (4 O)", "from_the_defect_Å": 2.54, "in_the_perfect_film": "In at 2.11 Å (5 O), In at 2.11 Å (5 O), In at 2.13 Å (5 O)", "moved_from_there_Å": 0.65, "initial-state_shift_in_r²SCAN_eV": -0.32, "of_which_the_change_from_the_perfect_film_eV": -0.53, "shift_with_the_hole_eV": {"r²SCAN": -0.35, "LAK": -0.32, "HSE06": -0.33}}, {"line": "In 3d of atom 29", "is": "the nearest metal to an H on metal", "neighbours": "O at 2.07, 2.11, 2.17 and 2.22 Å; H at 1.88 Å; nearest metal Zn at 3.01 Å", "from_the_defect_Å": 1.88, "in_the_perfect_film": "O at 2.08, 2.10, 2.10, 2.11 and 2.23 Å; nearest metal Zn at 3.10 Å", "moved_from_there_Å": 0.1, "initial-state_shift_in_r²SCAN_eV": 0.1, "of_which_the_change_from_the_perfect_film_eV": 0.27, "shift_with_the_hole_eV": {"r²SCAN": 0.02, "LAK": -0.01, "HSE06": 0.0}}], "other_atoms_within_4_Å": {"columns": "the atom (and its neighbours), its distance from the defect in Å, its initial-state shift in r²SCAN, and the change in that from the perfect film, in eV", "rows": ["Zn 71 (5 O and 1 H, was 4 O) 1.99 -0.20 -0.03", "In 22 (5 O and 1 H, was 5 O) 2.16 0.11 -0.03", "O 99 (InZn3) 2.55 -0.20 -0.26", "O 86 (In2Zn2, was In2Zn) 2.65 -0.08 -0.08", "O 128 (In2Zn2, was In2Zn) 2.71 -0.25 0.10", "O 148 (In4) 2.74 0.12 0.05", "O 157 (In2Zn2) 2.88 -0.05 -0.06", "O 151 (In4) 2.95 -0.07 -0.20", "In 13 (5 O) 3.01 -0.16 -0.10", "O 140 (In2Zn2) 3.03 -0.17 -0.04", "In 30 (5 O) 3.39 -0.35 -0.26", "In 11 (6 O) 3.46 -0.08 -0.01", "In 2 (5 O) 3.54 0.23 -0.01", "O 134 (InZn2, was In2Zn2) 3.62 -0.01 -0.23", "Zn 64 (4 O) 3.65 0.22 -0.07", "O 126 (In4) 3.73 0.20 0.07", "O 89 (In2Zn2) 3.80 0.24 -0.19", "O 131 (In3Zn) 3.80 0.01 -0.17"]}, "initial-state_shifts_in_r²SCAN_of_the_cell's_90_O": {"mean_change_from_the_perfect_film_of_the_12_within_4_Å_eV": -0.13, "greatest_eV": {"here": 0.49, "at_the_same_sites_in_the_perfect_film": 0.54}, "number_over_+0.8_eV": {"here": 0, "at_the_same_sites_in_the_perfect_film": 0}}, "rough_addition_to_the_shifts_beside_the_defect_if_it_were_alone,_with_no_background_or_free_carriers,_as_a_point_charge_in_the_film's_calculated_static_permittivity_eV": -0.18, "mean_seconds_for_one_hole_on_16_vCPUs,_with_the_last_two_starting_from_r²SCAN's_orbitals": {"the start in PBEsol": 231, "r²SCAN": 513, "LAK": 504, "HSE06": 2414}, "run_times": ["r²SCAN ground state, with core levels and field gradients, in VASP, 2 runs (162 to 163 atoms): 674 to 1,143 s each on 16 vCPUs (AMD EPYC).", "single points with a core hole in r²SCAN, then LAK, then HSE06, in VASP, 2 runs (163 atoms): 3,275 to 4,052 s each on 16 vCPUs (AMD EPYC).", "LAK ground state, with core levels and field gradients, in VASP (163 atoms): 915 s on 16 vCPUs (AMD EPYC).", "HSE06 ground state, with core levels and field gradients, in VASP (163 atoms): 2,221 s on 16 vCPUs (Intel Xeon)."]}